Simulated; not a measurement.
{"formula": "Ba2Pd3As", "space_group": "Pmm2", "property": "Bader charges", "method": {"name": "r²SCAN, with Bader's analysis of the density", "program": "our DFT code", "known_error": "In our tests on over 100 crystals, our DFT code's and VASP's mean charges of an element differed by 0.01 e in the median, and by about 0.3 e at most, in perchlorates, where our DFT code's match a calculation with all the electrons."}, "notes": ["Sites are numbered by element in the order of the structure's list, and are given only where an element's atoms differ by 0.05 e or more.", "A Bader charge is not an oxidation state: in a salt it's usually smaller, and in an alloy it also counts how the atoms share the space.", "Our own script averages the atoms' charges, and gives any maximum of the density on a bond between two like atoms of a non-metal or metalloid to those atoms.", "Electrons between the atoms, as in an electride, count as an atom's unless the density has a maximum there."], "values": {"mean_charges_e": {"Ba": 1.31, "Pd": -0.65, "As": -0.67}, "charges_of_unlike_sites_e": {"Pd1": -0.75, "Pd2": -0.57, "Pd3": -0.62}, "mean_basin_volumes_Å3": {"Ba": 26.8, "Pd": 25.8, "As": 26.1}}, "structure": {"cell": {"a": 4.347, "b": 4.62, "c": 7.828}, "sites": [["Ba", "1a", 0, 0, 0], ["Ba", "1c", 0.5, 0, 0.4907], ["Pd", "1b", 0, 0.5, 0.3347], ["Pd", "1b", 0, 0.5, 0.672], ["Pd", "1d", 0.5, 0.5, 0.134], ["As", "1d", 0.5, 0.5, 0.8188]], "relaxed_in": "r²SCAN", "starting_structure": "a calculated one from the Alexandria database"}, "ground_state": {"method": "r²SCAN", "program": "our DFT code", "energy_above_hull_meV_per_atom": 96, "magnetic_order": "none"}, "run_times": {"this_property": ["Our DFT code, r²SCAN single point with Bader charges (6 atoms, 576 k-points): 46 s on 4 vCPUs (Intel Xeon)."]}}